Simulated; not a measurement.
{"formula": "CsZn4SbO7", "space_group": "P6_3mc", "property": "relaxed structure and formation energy", "method": {"name": "r²SCAN", "program": "dft", "known_error": "On oxides and halides in our tests, it missed measured formation enthalpies by 0.07 eV per atom and volumes by 1% on average. Its competing phases and elements may have used any of our builds. Put on one zero, their energies agreed within 0.13 meV per atom in nine of ten, but about one magnetic run in fifty ended in another state."}, "notes": ["A learned potential took the relaxation's first steps, and DFT finished it. No distortion of lower symmetry was looked for, except any that an order of spins or orbitals brings, so the crystal may be unstable against one.", "The values with spin–orbit coupling rest on a further run, with no atom moved. All the others leave it out.", "The hull is built from a list of measured and predicted phases of these elements, in the same method. Most of those were relaxed by a learned potential and then loosely by DFT, which in a few left the potential's cell as it was.", "A label such as Zn1 counts that element's sites, in the structure's order.", "The formation energy is relative to bcc Cs, hcp Zn, rhombohedral Sb and O₂ molecules.", "Our list of phases has no other structure of this formula, so none was compared.", "The gap of an oxide of Zn, Cd, In or tetravalent Sn in r²SCAN is often half the real one."], "structure": {"cell": {"a": 6.185, "c": 10.048}, "sites": [["Cs", "2b", "1/3", "2/3", 0], ["Zn", "2a", 0, 0, 0.0695], ["Zn", "6c", 0.1732, 0.8268, 0.3152], ["Sb", "2b", "1/3", "2/3", 0.6271], ["O", "2a", 0, 0, 0.2642], ["O", "6c", 0.1787, 0.8213, 0.5111], ["O", "6c", 0.4882, 0.5118, 0.7416]], "relaxed_in": "r²SCAN", "before_relaxation": {"source": "a guess, made by putting other elements into another crystal's structure, and relaxing or resizing it with learned potentials", "space_group": "P6_3mc", "cell": {"a": 6.188, "c": 10.049}, "sites": [["Cs", "2b", "1/3", "2/3", 0], ["Zn", "2a", 0, 0, 0.0687], ["Zn", "6c", 0.173, 0.827, 0.3152], ["Sb", "2b", "1/3", "2/3", 0.6275], ["O", "2a", 0, 0, 0.2631], ["O", "6c", 0.1786, 0.8214, 0.5109], ["O", "6c", 0.4885, 0.5115, 0.7421]]}}, "values": {"formation_energy_eV_per_atom": -1.672, "energy_above_hull_meV_per_atom": 0, "cohesive_energy_eV_per_atom": 3.9, "band_gap_eV": 1.58, "gap_is_direct": false, "least_direct_gap_eV": 1.6, "density_g_per_cm3": 6.27, "volume_Å3_per_atom": 12.8, "magnetic_order": "none", "formation_energy_with_spin_orbit_eV_per_atom": -1.668, "band_gap_with_spin_orbit_eV": 1.58, "least_direct_gap_with_spin_orbit_eV": 1.6, "dimensions_of_bonding": 3, "is_polar": true, "nearest_neighbours_Å": {"Zn–O": 1.92, "Sb–O": 2.02, "Cs–O": 3.08}, "neighbours": {"Cs": "12 O (3 at 3.08, 3 at 3.09 and 6 at 3.10 Å) [CsO₁₂ anticuboctahedron]", "Zn1": "4 O (1 at 1.96 and 3 at 2.00 Å) [ZnO₄ tetrahedron]", "Zn2": "4 O (1 at 1.92 and 3 at 1.97 Å) [ZnO₄ tetrahedron, angles 106 to 115°]", "Sb": "6 O (3 at 2.02 and 3 at 2.03 Å) [SbO₆ octahedron]", "O1": "4 Zn (3 at 1.92 and 1 at 1.96 Å)", "O2 and O3": "2 Zn at 1.97 to 2.00 Å, 1 Sb at 2.02 to 2.03 Å and 2 Cs at 3.08 to 3.10 Å"}, "shortest_distances_of_other_pairs_Å": {"Zn–Zn": 2.97, "Zn–Sb": 3.57, "Cs–Zn": 3.6, "Cs–Sb": 3.75}, "lowest_mixture_of_other_formulas": [{"formula": "ZnO", "space_group": "P6_3mc", "share_of_atoms": 0.615, "formation_energy_eV_per_atom": -1.636, "structure_is_from": "the Materials Project"}, {"formula": "CsSbO3", "space_group": "R-3", "share_of_atoms": 0.385, "formation_energy_eV_per_atom": -1.705, "structure_is_by_analogy": true}], "energy_above_that_mixture_meV_per_atom": -9}, "notes_on_the_results": {"notes": ["Through its 4 O, each Zn shares corners with 6 Zn (Zn–O–Zn 98 to 113°) and 3 Sb. Through its 6 O, Sb shares corners with 12 Zn. That count leaves out Cs.", "The relaxed crystal is itself among the listed phases, one built by analogy with a form of KZn₄SbO₇.", "No moments survive from a start with parallel spins.", "The band gap is indirect, from a point near k = (0.14, 0, 0) to Γ. At their nearest, the two edges' k-points lie 0.17 Å⁻¹ apart. The least direct gap lies at Γ. Here k is in the reciprocal axes of the conventional cell."]}, "run_times": {"relaxation_and_ground_state": ["The learned potential PET-MAD, first guess at the structure, which DFT may not use (26 atoms): 16 s on 4 vCPUs (AMD EPYC).", "r²SCAN single point, 3 runs (26 atoms): from 20 s (32 k-points) to 46 s (144 k-points) on 4 vCPUs (Intel Xeon), summing to 94 s.", "r²SCAN relaxation (26 atoms, 48 k-points, 4 steps): 13 s on 16 vCPUs (Intel Xeon).", "r²SCAN single point with band energies (26 atoms, 48 k-points, bands at 40 k-points): 8 s on 16 vCPUs (AMD EPYC).", "r²SCAN single point with band energies (26 atoms, 48 k-points, bands at 13 k-points): 40 s on 4 vCPUs (Intel Xeon).", "r²SCAN+SOC single point with band energies (26 atoms, 32 k-points, bands at 9 k-points): 30 s on 16 vCPUs (Intel Xeon).", "Together these used 24 vCPU-minutes."]}}